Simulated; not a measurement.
{"formula": "La2Ag3Al4Sn", "space_group": "P-4m2", "property": "plasma frequency and Fermi velocity", "method": {"name": "r²SCAN", "program": "The DFT code and BoltzTraP2 26.3.1", "known_error": "In our tests on 28 metals, its plasma frequencies missed the measured ones by 13% in the median and were mostly too high, most of all in the magnets Fe and FeSn, at 1.7 and 2.6 times the measured."}, "notes": ["BoltzTraP2 interpolated the bands from 243 irreducible k-points. The sums over the Fermi surface are at 300 K, without spin–orbit coupling. The plasma frequency is Drude's, unscreened. All electrons are taken to have one mean free path λ, which isn't calculated. Correlations that make electrons heavier are left out."], "structure": {"cell": {"a": 4.453, "c": 11.025}, "sites": [["La", "2g", 0, 0.5, 0.2576], ["Ag", "1a", 0, 0, 0], ["Ag", "2g", 0, 0.5, 0.6252], ["Al", "1c", 0.5, 0.5, 0.5], ["Al", "1d", 0, 0, 0.5], ["Al", "2g", 0, 0.5, 0.8528], ["Sn", "1b", 0.5, 0.5, 0]], "relaxed_in": "r²SCAN", "starting_structure": "a calculated one from the Alexandria database"}, "values": {"plasma_frequency_eV": 4.31, "rms_fermi_velocity_1e5_m_per_s": 6.47, "resistivity_times_mean_free_path_1e-16_ohm_m2": 18.2, "lowest_plasma_frequency_eV": 2.95, "highest_plasma_frequency_eV": 4.85, "resistivity_times_mean_free_path_along_best_axis_1e-16_ohm_m2": 14.8, "resistivity_times_mean_free_path_along_worst_axis_1e-16_ohm_m2": 33.2}, "ground_state": {"method": "r²SCAN", "program": "dft", "energy_above_hull_meV_per_atom": 54, "magnetic_order": "none"}, "notes_on_the_results": {"notes": ["The plasma frequency is 4.85 eV in the ab plane and 2.95 along c, with a root mean square of 4.31. On their own k-mesh, these sums have 0.37 states per eV and atom at the Fermi level.", "The resistivity times λ is 14.8 × 10⁻¹⁶ Ω m² in the ab plane and 33.2 along c, with a harmonic mean of 18.2."]}, "run_times": {"this_property": ["r²SCAN single point with band energies (10 atoms, 196 k-points, bands at 50 k-points): 24 s on 4 vCPUs (AMD EPYC).", "r²SCAN single point with band energies, 4 runs (10 atoms, 196 k-points): from 11 s (bands at 105 k-points) to 25 s (bands at 320 k-points) on 16 vCPUs (AMD EPYC), summing to 71 s.", "BoltzTraP2, band interpolation and Boltzmann transport, 3 runs (10 atoms, 5 bands): from 4 s (50 irreducible k-points) to 5 s (243 irreducible k-points) on 4 vCPUs (Intel Xeon), summing to 14 s.", "Together these used 21 vCPU-minutes."]}}